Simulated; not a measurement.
{"formula": "Ag2Au8Sb", "space_group": "P4/mmm", "property": "orbital make-up of the electronic states", "method": {"name": "r²SCAN, with Löwdin's projections of the states", "program": "our DFT code", "known_error": "In our tests on 61 crystals, our DFT code and VASP agreed within 0.05 eV on a centre and 1 point on a share nine times in ten, but another choice of orbitals often changes a share by 10 to 60% of itself, and typically moves a centre by 0.1 eV, or by 0.3 for an early metal's d and 0.7 for a metal's p."}, "notes": ["Our DFT code projects the states on free atoms' orbitals, made orthogonal by Löwdin's method, and our own script averages over energy, so counts and shares are approximate.", "A shell's centre is the mean energy of the middle 80% of its filled states, over all its element's atoms, and its marks are the means around their 10% and 90% points. Its count includes its share of the bonds, so a formally empty shell has one too.", "Energies are from the Fermi level, and states are counted down to −12 eV, or −17 for Sb 5s and Sb 5p. A shell may have gaps between its marks, so its centre is a mean and needn't be a level. Weight in a distant band can pull a mark far out, and the centre too.", "Densities of states are of both spins, and are converged to about 5%, except beside narrow peaks and in dips. Those at the Fermi level are averaged over about 0.1 eV, so beside a steep edge they take in its tail.", "These states are calculated without spin–orbit coupling, which would split Au 5d and Sb 5p."], "caution": "Some of these results are doubtful; see the notes after them.", "structure": {"cell": {"a": 4.087, "c": 12.428}, "sites": [["Ag", "2g", 0, 0, 0.3319], ["Au", "2e", 0, 0.5, 0.5], ["Au", "2h", 0.5, 0.5, 0.3329], ["Au", "4i", 0, 0.5, 0.1631], ["Sb", "1a", 0, 0, 0]], "relaxed_in": "r²SCAN", "starting_structure": "a calculated one from the Alexandria database"}, "values": {"filled_shells": {"Ag 4d": {"electrons_per_atom": 9.9, "centre_eV": -4.57, "lower_mark_eV": -6.3, "upper_mark_eV": -2.8}, "Au 5d": {"electrons_per_atom": 9.8, "centre_eV": -4.33, "lower_mark_eV": -6.2, "upper_mark_eV": -2.5}, "Sb 5s": {"electrons_per_atom": 1.9, "centre_eV": -9.42, "lower_mark_eV": -11.2, "upper_mark_eV": -2.2}, "Sb 5p": {"electrons_per_atom": 3.5, "centre_eV": -3.79, "lower_mark_eV": -6.9, "upper_mark_eV": -0.5}}, "states_at_the_fermi_level_per_eV_per_atom": 0.33, "mean_states_per_eV_per_atom_in_ranges_from_the_fermi_level": {"−1.5 to 0 eV": 0.32, "−0.3 to 0 eV": 0.35, "0 to 0.3 eV": 0.3, "0 to 1.5 eV": 0.29}, "shares_at_the_fermi_level_percent": {"Au 5d": 23, "Sb 5p": 19, "Ag 4d": 3, "Sb 5s": 2, "the rest": 53}, "states_at_the_fermi_level_per_eV_per_atom_of_its_element": {"Ag 4d": 0.05, "Au 5d": 0.1, "Sb 5s": 0.069, "Sb 5p": 0.71}}, "ground_state": {"method": "r²SCAN", "program": "our DFT code", "energy_above_hull_meV_per_atom": 50, "magnetic_order": "none"}, "notes_on_the_results": {"notes": ["Within 1.5 eV of the Fermi level the density of states, per eV and atom and averaged over about 0.1 eV, is highest (0.35) at −0.10 eV. Within 1.5 eV of the Fermi level it is lowest (0.24) at +0.70 eV.", "The rest of the states lies in shells that aren't named, such as most elements' outer s, or in no orbital, as between the atoms. At the Fermi level it is so large that the named shells are a poor description. Most metals' empty p shells aren't projected on, so their neighbours' counts and shares take in part of that weight."]}, "run_times": {"this_property": ["Our DFT code, r²SCAN single point with density of states (11 atoms, 243 k-points, 1,536-point k-mesh for the density of states): 25 s on 16 vCPUs (AMD EPYC)."]}}